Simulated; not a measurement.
{"material": "amorphous SiO₂/largely crystalline HfO₂ with an oxide layer of 50% In and 50% Sc", "family": "dipole layers between amorphous silica and largely crystalline hafnia", "design": {"dopant": "In", "codopant": "Sc", "share": 50}, "added_cations_1e14_per_cm2": {"In": 3.63, "Sc": 3.63}, "method": "Learned potentials made this structure. NEP89 quenched the two films, and PET-MAD relaxed them, and then, with every mass set to 25 u, melted the middle of the stack at 5000 K, held it at 3200 K for 4.5 ps, cooled it to 1400 K in 9 ps and then to 100 K, and relaxed it. r²SCAN at 500 eV (PAW, Γ point, dipole correction) then relaxed it for up to 12 steps, towards 0.12 eV/Å. Atoms tagged 0 stayed where the potentials put them, and those tagged 2 moved as one body. The undoped stacks' and crystalline oxides' values were calculated beforehand in the DFT code, with the same PAW files. A threshold shift is the vacuum step of a blank, which is the same stack with a layer of HfO₂, less this stack's.", "check_against_measurements": "This method missed its check: for six elements, differences between mean shifts were 0.32 V off, where 0.25 was allowed and predicting no change gives 0.44. That supports a large change's direction, and not its size. The other quantities are unchecked. No measured shift was compared for In. Measured with Sc alone, in other stacks: −0.05 V for a whole film of its oxide, with fixed charge taken out (Adachi et al., ECS Transactions 11(4), 157, 2007).", "limits": "There is no silicon channel, gate metal or fixed charge, and the layer was put at the interface by hand. The potentials have no explicit long-range electrostatics. PET-MAD's energies favour large dipoles more than r²SCAN's do, so it probably exaggerates differences between layers. The slab's free faces can set its gap. The melt's height is fixed by an assumed volume for each oxide, which the added thickness mostly repeats.", "note": "This is one small glass. Its step scatters from glass to glass by 0.6 to 1.2 V, depending on the layer, so only the mean of many is a prediction. A state's shares are as the DFT code divides it among the atoms, and another division would give other shares.", "zero_of_the_shifts": "The blank only adds HfO₂ to HfO₂, which should shift nothing, yet its vacuum step lies 0.26 ± 0.05 V from that of the stack with no layer, for an unknown cause. So the zero of these shifts is unsure by about that much, and those from the blank were mostly more negative than the measured ones. This layer's mean shift is negative from the blank and positive from the stack with no layer, so the calculation doesn't show which way it moves a threshold.", "threshold_shift_of_all_cells_V": {"mean": -0.08, "standard_error": 0.066, "cells": 127, "mean_from_the_stack_with_no_layer": 0.192}, "r2SCAN": {"vacuum_step_hafnia_less_silica_eV": -2.295, "slab_gap_eV": 3.3, "highest_filled_state_shares": {"O": 0.94, "Si": 0.03, "Hf": 0.0, "In": 0.0, "Sc": 0.02}, "lowest_empty_state_shares": {"O": 0.51, "Si": 0.03, "Hf": 0.08, "In": 0.35, "Sc": 0.03}, "threshold_shift_V": 0.4, "largest_force_left_eV_per_angstrom": 0.085, "dopants": {"In": {"effective_coordination_number": 4.27, "oxygen_bond_angstrom": 2.1, "share_of_its_oxygens_on_Si": 0.56, "share_of_its_oxygens_on_Hf": 0.31}, "Sc": {"effective_coordination_number": 4.78, "oxygen_bond_angstrom": 2.058, "share_of_its_oxygens_on_Si": 0.4, "share_of_its_oxygens_on_Hf": 0.55}}, "Si_O_Si_bridges": 40, "oxygens_on_one_Si": 16, "O_O_bonds": 0}, "structure_from_the_learned_potentials": {"cell_angstrom": [10.5, 10.5, 29.0], "elements": "O O O O Si Si O Si Si Si Si O O Si O O O O Si O O O Si O O O Si Si O Si Si Si Si O O O O Si O O O Si O Si O O O O Si O O O O O O Si Si O Si O O O O O Si O O O O Si O O Hf O O O O O O O O O O O O O O Hf O Hf O Hf O O Hf O O O O O Hf Hf O Hf O O O O O Hf O Hf Hf Hf O Hf O Hf O Hf O O O O O O Hf Hf Hf O Hf O O O Hf Hf Hf O O O O Hf Hf O O O O In O O Sc Sc O In O O In O Sc In O O Sc O", "tags": "11100110101111110100100100100100010101110111101110000011010011101010010111211112112221122211221212112121222222211222121212121112221211212112111211111111111111111111", "positions_angstrom": [[1.997, 2.831, 10.422], [6.589, 9.441, 13.03], [9.521, 2.846, 12.482], [1.158, 9.436, 7.379], [10.282, 9.322, 8.186], [6.363, 5.426, 13.478], [0.715, 9.014, 12.333], [3.871, 9.848, 6.694], [10.169, 1.377, 12.74], [7.702, 5.45, 6.645], [3.923, 0.16, 9.557], [3.868, 7.47, 10.705], [1.773, 5.191, 11.274], [7.283, 8.156, 12.307], [2.779, 5.905, 15.918], [1.277, 1.458, 12.546], [6.388, 6.367, 6.446], [9.57, 0.432, 11.542], [8.786, 3.986, 9.038], [4.925, 8.612, 6.524], [10.344, 4.29, 9.478], [4.45, 1.598, 9.015], [5.206, 7.167, 7.207], [7.796, 9.493, 16.222], [5.641, 7.363, 8.772], [8.546, 9.056, 5.606], [3.11, 7.033, 14.719], [4.771, 2.083, 7.502], [7.656, 3.997, 5.911], [1.383, 4.254, 9.949], [1.164, 9.407, 5.768], [3.706, 4.853, 8.102], [9.131, 0.048, 6.009], [4.665, 4.818, 9.391], [3.899, 6.18, 7.166], [8.049, 3.763, 10.503], [9.299, 10.493, 7.638], [8.006, 3.283, 12.084], [2.398, 3.103, 16.382], [5.506, 5.187, 12.187], [9.624, 7.906, 7.725], [9.995, 9.395, 11.332], [2.995, 6.152, 13.298], [5.79, 1.436, 16.079], [5.127, 9.77, 10.236], [0.422, 7.996, 5.36], [2.67, 0.339, 10.545], [7.721, 4.445, 13.341], [5.212, 8.103, 10.145], [3.931, 3.467, 7.27], [6.352, 2.299, 7.37], [4.395, 0.877, 6.459], [0.125, 0.099, 5.302], [2.744, 9.601, 5.509], [0.387, 6.549, 13.076], [2.472, 1.656, 11.495], [9.46, 7.758, 6.089], [8.782, 8.403, 11.785], [7.792, 2.586, 6.716], [8.871, 6.288, 5.869], [4.492, 7.773, 14.927], [6.966, 2.113, 12.32], [1.343, 4.138, 13.744], [8.246, 1.367, 5.726], [0.553, 8.073, 13.65], [8.867, 2.793, 7.927], [9.797, 8.485, 14.542], [2.251, 5.004, 8.801], [7.91, 5.144, 8.251], [1.538, 5.442, 12.891], [3.472, 9.816, 8.282], [10.42, 9.252, 9.781], [1.91, 2.483, 18.223], [3.37, 4.602, 18.1], [1.486, 9.598, 23.695], [5.582, 5.031, 14.848], [3.189, 7.928, 18.096], [8.405, 4.304, 18.013], [8.546, 7.796, 18.139], [6.728, 6.1, 23.698], [3.18, 9.613, 20.039], [3.18, 2.624, 19.926], [1.8, 7.848, 21.878], [9.543, 9.603, 23.645], [9.54, 6.107, 23.653], [0.422, 2.588, 19.702], [0.804, 4.428, 17.985], [5.581, 0.85, 23.267], [4.33, 4.357, 21.685], [8.172, 6.103, 22.176], [5.697, 9.694, 19.692], [4.622, 7.894, 19.534], [4.33, 0.85, 21.68], [7.056, 4.352, 21.882], [4.23, 4.315, 16.223], [7.055, 0.851, 21.882], [3.162, 6.152, 20.025], [4.286, 6.11, 23.643], [8.45, 6.061, 19.989], [0.5, 6.138, 19.78], [5.584, 4.352, 23.27], [4.546, 0.835, 19.536], [7.054, 7.852, 21.884], [4.619, 4.366, 19.619], [1.804, 0.85, 21.878], [9.583, 0.852, 21.692], [9.542, 2.601, 23.647], [6.729, 9.602, 23.698], [1.801, 4.354, 21.872], [2.918, 9.599, 22.162], [4.287, 9.603, 23.635], [9.837, 0.83, 19.574], [1.919, 9.584, 18.404], [0.338, 0.85, 23.273], [9.582, 4.354, 21.693], [5.58, 7.851, 23.271], [7.223, 2.292, 16.107], [0.338, 4.351, 23.274], [7.045, 7.001, 13.51], [0.336, 7.849, 23.276], [0.669, 7.886, 17.854], [1.485, 6.096, 23.696], [0.516, 9.588, 19.845], [1.485, 2.604, 23.689], [5.991, 7.858, 17.98], [4.675, 2.491, 15.742], [7.228, 2.621, 18.339], [2.921, 6.102, 22.165], [8.171, 9.602, 22.174], [4.288, 2.602, 23.634], [9.864, 4.376, 19.529], [6.729, 2.601, 23.694], [8.478, 0.916, 18.041], [3.17, 0.747, 18.068], [8.173, 2.601, 22.173], [9.87, 7.854, 19.63], [2.92, 2.603, 22.16], [5.73, 2.573, 19.7], [8.43, 2.603, 20.008], [9.583, 7.848, 21.692], [9.968, 5.572, 15.713], [1.964, 6.188, 18.327], [7.152, 6.158, 18.26], [4.33, 7.85, 21.682], [6.485, 7.685, 11.031], [5.839, 4.313, 17.745], [3.891, 1.844, 12.248], [8.995, 0.951, 15.906], [0.681, 0.761, 17.905], [5.699, 6.071, 19.754], [8.358, 4.401, 15.665], [0.83, 4.105, 15.643], [7.516, 6.241, 16.269], [5.55, 0.813, 12.829], [5.849, 0.913, 17.662], [8.482, 9.608, 20.005], [9.289, 7.488, 16.178], [1.884, 8.106, 14.614], [4.004, 5.576, 11.062], [6.256, 8.693, 15.074], [9.746, 2.941, 15.875], [5.646, 0.302, 14.947], [7.237, 9.521, 18.298], [9.814, 0.693, 14.13]]}, "structure_after_r2SCAN": {"cell_angstrom": [10.5, 10.5, 29.0], "elements": "O O O O Si Si O Si Si Si Si O O Si O O O O Si O O O Si O O O Si Si O Si Si Si Si O O O O Si O O O Si O Si O O O O Si O O O O O O Si Si O Si O O O O O Si O O O O Si O O Hf O O O O O O O O O O O O O O Hf O Hf O Hf O O Hf O O O O O Hf Hf O Hf O O O O O Hf O Hf Hf Hf O Hf O Hf O Hf O O O O O O Hf Hf Hf O Hf O O O Hf Hf Hf O O O O Hf Hf O O O O In O O Sc Sc O In O O In O Sc In O O Sc O", "tags": "11100110101111110100100100100100010101110111101110000011010011101010010111211112112221122211221212112121222222211222121212121112221211212112111211111111111111111111", "positions_angstrom": [[2.03, 2.901, 10.422], [6.666, 9.586, 12.962], [9.66, 3.03, 12.389], [1.158, 9.436, 7.379], [10.282, 9.322, 8.186], [6.508, 5.608, 13.375], [0.877, 9.232, 12.268], [3.871, 9.848, 6.694], [10.296, 1.558, 12.653], [7.702, 5.45, 6.645], [3.93, 0.164, 9.55], [4.017, 7.509, 10.786], [1.784, 5.304, 11.223], [7.406, 8.329, 12.237], [2.889, 6.114, 15.807], [1.413, 1.604, 12.584], [6.388, 6.367, 6.446], [9.758, 0.632, 11.411], [8.786, 3.986, 9.038], [4.925, 8.612, 6.524], [10.337, 4.308, 9.49], [4.45, 1.598, 9.015], [5.206, 7.167, 7.207], [7.918, 9.737, 16.121], [5.641, 7.363, 8.772], [8.546, 9.056, 5.606], [3.261, 7.198, 14.588], [4.771, 2.083, 7.502], [7.656, 3.997, 5.911], [1.377, 4.304, 9.952], [1.164, 9.407, 5.768], [3.706, 4.853, 8.102], [9.131, 0.048, 6.009], [4.678, 4.824, 9.379], [3.899, 6.18, 7.166], [8.034, 3.785, 10.488], [9.299, 10.493, 7.638], [8.107, 3.399, 12.08], [2.525, 3.322, 16.278], [5.666, 5.328, 12.087], [9.624, 7.906, 7.725], [10.125, 9.569, 11.296], [3.095, 6.266, 13.208], [5.888, 1.641, 15.948], [5.16, 9.814, 10.217], [0.422, 7.996, 5.36], [2.706, 0.391, 10.568], [7.866, 4.621, 13.278], [5.313, 8.155, 10.137], [3.931, 3.467, 7.27], [6.352, 2.299, 7.37], [4.395, 0.877, 6.459], [0.125, 0.099, 5.302], [2.744, 9.601, 5.509], [0.512, 6.779, 13.028], [2.562, 1.745, 11.473], [9.46, 7.758, 6.089], [8.924, 8.618, 11.834], [7.792, 2.586, 6.716], [8.871, 6.288, 5.869], [4.664, 7.891, 14.793], [7.117, 2.227, 12.473], [1.394, 4.315, 13.666], [8.246, 1.367, 5.726], [0.728, 8.304, 13.583], [8.867, 2.793, 7.927], [10.029, 8.762, 14.526], [2.251, 5.004, 8.801], [7.91, 5.144, 8.251], [1.601, 5.62, 12.821], [3.472, 9.816, 8.282], [10.483, 9.278, 9.764], [2.021, 2.711, 18.095], [3.497, 4.864, 17.964], [1.607, 9.862, 23.546], [5.737, 5.222, 14.753], [3.296, 8.177, 17.949], [8.515, 4.562, 17.874], [8.652, 8.046, 18.023], [6.849, 6.364, 23.549], [3.294, 9.864, 19.887], [3.299, 2.886, 19.782], [1.921, 8.112, 21.729], [9.664, 9.867, 23.496], [9.661, 6.371, 23.504], [0.534, 2.835, 19.571], [0.923, 4.666, 17.858], [5.702, 1.114, 23.117], [4.452, 4.621, 21.536], [8.294, 6.368, 22.027], [5.811, 9.945, 19.559], [4.731, 8.153, 19.381], [4.451, 1.114, 21.531], [7.177, 4.616, 21.733], [4.358, 4.524, 16.093], [7.176, 1.116, 21.733], [3.279, 6.412, 19.882], [4.407, 6.374, 23.494], [8.568, 6.314, 19.85], [0.618, 6.392, 19.632], [5.705, 4.616, 23.121], [4.664, 1.086, 19.392], [7.175, 8.116, 21.735], [4.74, 4.619, 19.474], [1.924, 1.114, 21.729], [9.704, 1.116, 21.543], [9.663, 2.866, 23.498], [6.85, 9.866, 23.549], [1.922, 4.618, 21.723], [3.039, 9.864, 22.013], [4.408, 9.867, 23.486], [9.947, 1.081, 19.432], [2.03, 9.834, 18.248], [0.459, 1.114, 23.124], [9.703, 4.618, 21.544], [5.701, 8.115, 23.121], [7.322, 2.496, 15.984], [0.46, 4.615, 23.124], [7.183, 7.162, 13.416], [0.457, 8.113, 23.127], [0.774, 8.128, 17.701], [1.606, 6.361, 23.547], [0.639, 9.839, 19.696], [1.606, 2.868, 23.54], [6.095, 8.116, 17.826], [4.793, 2.711, 15.585], [7.331, 2.873, 18.2], [3.042, 6.366, 22.016], [8.292, 9.866, 22.025], [4.409, 2.866, 23.485], [9.98, 4.625, 19.382], [6.85, 2.865, 23.545], [8.575, 1.164, 17.922], [3.275, 0.994, 17.936], [8.294, 2.865, 22.023], [9.993, 8.106, 19.491], [3.041, 2.867, 22.011], [5.849, 2.825, 19.573], [8.545, 2.867, 19.864], [9.704, 8.113, 21.543], [10.081, 5.784, 15.613], [2.091, 6.427, 18.182], [7.268, 6.412, 18.126], [4.451, 8.114, 21.533], [6.684, 7.856, 10.919], [5.961, 4.547, 17.61], [4.009, 1.972, 12.155], [9.098, 1.166, 15.797], [0.772, 1.006, 17.756], [5.815, 6.33, 19.606], [8.463, 4.632, 15.553], [0.929, 4.308, 15.56], [7.633, 6.52, 16.138], [5.636, 0.931, 12.755], [5.938, 1.17, 17.55], [8.602, 9.867, 19.869], [9.449, 7.708, 16.085], [2.097, 8.324, 14.481], [4.068, 5.598, 11.053], [6.396, 8.851, 15.019], [9.839, 3.158, 15.791], [5.704, 0.446, 14.891], [7.351, 9.776, 18.167], [9.844, 0.872, 14.008]]}, "run_times": ["melt and quench of 2 cells with the learned potential PET-MAD, 64 runs (164 atoms): 2,557 to 7,213 s each on 4 vCPUs (AMD EPYC, Intel Xeon).", "r²SCAN relaxation, 128 runs (164 atoms): 101 to 719 s each on 16 vCPUs (AMD EPYC, Intel Xeon).", "HSE06 single point, 4 runs (164 atoms): 594 to 761 s each on 16 vCPUs (AMD EPYC, Intel Xeon)."]}